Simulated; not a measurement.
{"formula": "K2Fe2NpO6", "space_group": "Cm", "property": "Bader charges", "method": {"name": "r²SCAN+U (U = 2.5 eV on Fe and 1 eV on Np), with Bader's analysis of the density", "program": "our DFT code", "known_error": "In our tests on over 100 crystals, our DFT code's and VASP's mean charges of an element differed by 0.01 e in the median, and by about 0.3 e at most, in perchlorates, where our DFT code's match a calculation with all the electrons."}, "notes": ["Sites are numbered by element in the order of the structure's list, and are given only where an element's atoms differ by 0.05 e or more.", "A Bader charge is not an oxidation state: in a salt it's usually smaller, and in an alloy it also counts how the atoms share the space.", "Our own script averages the atoms' charges, and gives any maximum of the density on a bond between two like atoms of a non-metal or metalloid to those atoms.", "The values leave out spin–orbit coupling.", "The remaining notes are on the crystal's structure and ground state.", "The ground state's moments on neptunium are the spins alone, without the orbital moments that spin–orbit coupling brings. The real moments on neptunium, and their order, may be quite different, or they may vanish.", "An order of f orbitals can distort a crystal far more here than it really does.", "In our tests on oxides, the gap in r²SCAN with a U missed measured ones by 0.5 eV on average, and was about as often too wide as too narrow.", "With spin–orbit coupling a gap in r²SCAN+U is usually too narrow, so it needn't be nearer the real one than the gap without.", "r²SCAN+U can choose the wrong magnetic order, or give one to a crystal that really has none."], "caution": "The crystal's structure or ground state is in some doubt; see the notes after the results.", "structure": {"cell": {"a": 5.601, "b": 9.445, "c": 6.618, "beta": 109.31}, "sites": [["K", "4b", 0, 0.1774, 0], ["Fe", "4b", 0.0087, 0.3375, 0.4954], ["Np", "2a", 0.9956, 0, 0.4994], ["O", "2a", 0.2681, 0, 0.3341], ["O", "2a", 0.7515, 0, 0.6803], ["O", "4b", 0.2095, 0.1668, 0.6721], ["O", "4b", 0.2778, 0.34, 0.3171]], "relaxed_in": "r²SCAN+U (U = 2.5 eV on Fe and 1 eV on Np)", "starting_structure": "a calculated one from the Alexandria database"}, "values": {"mean_charges_e": {"K": 0.85, "Fe": 1.46, "Np": 2.73, "O": -1.23}, "charges_of_unlike_sites_e": {"O1": -1.27, "O2": -1.22, "O3": -1.22, "O4": -1.21}, "mean_basin_volumes_Å3": {"K": 18.7, "Fe": 10.0, "Np": 14.1, "O": 14.9}}, "ground_state": {"method": "r²SCAN+U", "program": "our DFT code", "energy_above_hull_meV_per_atom": 164, "magnetic_order": "antiferromagnetic"}, "notes_on_the_results": {"notes": ["The basins leave out 3% of the cell, where the density is under 0.001 electrons per bohr³.", "The remaining notes are on the crystal's structure and ground state.", "The crystal's relaxation began in space group C2/m with 11 atoms in the primitive cell, and didn't keep that symmetry.", "The pattern of the opposed spins is in doubt, since the order that was lowest in rougher runs seems to lack a change of structure by which the ground state gained.", "Against the structure on which the magnetic orders were first compared, the lowest one's relaxation shifts atoms by up to 0.08 Å."]}, "run_times": {"this_property": ["Our DFT code, r²SCAN+U single point with Bader charges (22 atoms, 120 k-points, spin-polarised): 2.5 min on 16 vCPUs (Intel Xeon)."]}}